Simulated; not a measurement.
{"formula": "Pr2O3", "space_group": "P-3m1", "property": "relaxed structure and ground state", "method": {"name": "r²SCAN", "program": "our DFT code", "in_general": "The crystal is relaxed with density functional theory in our DFT code, a plane-wave PAW code, using r²SCAN, a meta-GGA functional, with spin. DFT starts from a learned potential's guess (PET-MAD or PET-OMat) where that lies near the starting structure, and from the starting structure too where the guess goes far. A few collinear magnetic orders are tried wherever a moment survives, and the relaxation keeps the starting symmetry unless such an order lowers it. All this is at 0 K, for perfectly ordered crystals, without zero-point energy, spin–orbit coupling, a Hubbard U or long-range dispersion forces.", "caveats": ["Holding 4f in the core leaves false steps in formation energy. Beyond La's own error against measurement, our sesquioxides in plain r²SCAN are bound too weakly by 0.4 eV for each Pr, 0.25 for Nd and 0.1 for Sm, and too strongly by up to 0.1 for Tb to Er and 0.2 for Tm.", "The steps are smaller in alloys. The energy above competing phases mostly cancels these steps. A frozen 4f shell overstates the lanthanides' contraction. In our r²SCAN tests against measured cells, insulators' volumes were typically 2% too large with Pr or Nd and 1 to 2% too small with Dy to Tm, against 0.5% too large with Y, La or Lu.", "Pr's filled 4f level can really lie above the anions' bands, and narrow the gap greatly. Pr₂O₃'s measured optical gap is 3.9 eV (quoted by Boust et al., arXiv:2110.00400), while in our test HSE06 gave 5.3 with that shell frozen.", "A structure of 1926 has it in P321. This is the accepted one, in P-3m1.", "Our PAW files hold the 4f electrons of Pr in the core, as those of a trivalent ion, so its 4f moments and levels are left out unless a method treats that shell by name."]}, "notes": ["Pr is calculated as trivalent, with its 4f electrons held in the core, so their moment and levels are left out. Its PAW file is pslibrary's, regenerated by Quantum ESPRESSO 7.5's atomic code with an added f projector that was set by agreement with VASP."], "values": {"volume_Å3_per_atom": 16.0, "density_g_per_cm3": 6.85, "formation_energy_eV_per_atom": -3.547, "band_gap_eV": 4.17, "least_direct_gap_eV": 4.5, "magnetic_order_without_4f_moments": "none"}, "structure": {"cell": {"a": 3.895, "c": 6.087}, "sites": [["Pr", "2d", "1/3", "2/3", 0.2475], ["O", "1a", 0, 0, 0], ["O", "2d", "1/3", "2/3", 0.6453]], "relaxed_in": "r²SCAN", "starting_structure": "a calculated one from the Materials Project", "before_relaxation": {"space_group": "P-3m1", "cell": {"a": 3.889, "c": 6.059}, "sites": [["Pr", "2d", "1/3", "2/3", 0.2472], ["O", "1a", 0, 0, 0], ["O", "2d", "1/3", "2/3", 0.6455]]}}, "notes_on_the_results": {"notes": ["Relaxed Pr₂O₃: space group P-3m1, 5 atoms in the primitive cell, 16.00 Å³ per atom, 6.85 g/cm³", "Neighbours: Pr has 7 O (3 at 2.34, 1 at 2.42 and 3 at 2.71 Å). O1 has 6 Pr at 2.71 Å. O2 has 4 Pr (3 at 2.34 and 1 at 2.42 Å). The shortest Pr–Pr distance is 3.76 Å.", "Formation energy: −3.547 eV per atom, from double hcp Pr (space group P6_3/mmc) and O₂ molecules.", "Holding 4f in the core leaves false steps in formation energy. Beyond La's own error against measurement, our sesquioxides in plain r²SCAN are bound too weakly by 0.4 eV for each Pr, 0.25 for Nd and 0.1 for Sm, and too strongly by up to 0.1 for Tb to Er and 0.2 for Tm. Gd's and Lu's, with 4f in the valence, are 0.15 and 0.2 too weak on that scale. The steps are smaller in alloys. The energy above competing phases mostly cancels these steps. A frozen 4f shell overstates the lanthanides' contraction. In our r²SCAN tests against measured cells, insulators' volumes were typically 2% too large with Pr or Nd and 1 to 2% too small with Dy to Tm, against 0.5% too large with Y, La or Lu. Pr's filled 4f level can really lie above the anions' bands, and narrow the gap greatly. Pr₂O₃'s measured optical gap is 3.9 eV (quoted by Boust et al., arXiv:2110.00400), while in our test HSE06 gave 5.3 with that shell frozen.", "Magnetism: no moments survive from a start with parallel spins. Pr's 4f moment is left out, since its 4f electrons are held in the core.", "Band gap (r²SCAN): 4.17 eV, indirect, from Γ to K. The least direct gap is 4.50 eV, at K."]}, "run_times": {"this_calculation": ["Our DFT code, r²SCAN single point, 2 runs (5 atoms): 5 s (144 k-points, spin-polarised) and 7 s (576 k-points) on 4 vCPUs.", "Our DFT code, r²SCAN relaxation (5 atoms, 144 k-points, 7 steps): 11 s on 4 vCPUs (AMD EPYC).", "Our DFT code, r²SCAN single point with band energies, 2 runs (5 atoms, 144 k-points): 4 s (bands at 8 k-points) and 7 s (bands at 100 k-points) on 4 vCPUs (Intel Xeon).", "Together these used 2.3 vCPU-minutes."]}}